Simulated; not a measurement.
{"formula": "KGaH2", "space_group": "Cmcm", "property": "dielectric response", "method": {"name": "r²SCAN perturbation theory, at 0 K", "program": "dft", "known_error": "In our tests against measurements, in r²SCAN, electronic permittivities of main-group and closed-shell compounds were typically 4% too high (65 crystals), and static ones under 20 were 4% off (85, mostly measured at room temperature)."}, "notes": ["In our tests on crystals that have gaps under 1.5 eV and no Pb or Bi, the electronic permittivity was up to 40% off.", "The indices and the reflectance, at normal incidence, hold well below the gap and above the vibrations, and the polarisability is by Clausius and Mossotti's relation. A single permittivity is a mean over directions, and the single index and the reflectance follow from the mean electronic permittivity. The principal indices are listed lowest first, and the birefringence is their spread.", "Tensors have x along a and y in the plane of a and b, and a Born tensor is that of the atom at its site's listed position, with a row for each direction of the field.", "The listed frequencies are harmonic, at Γ and transverse, with each degenerate set given once. Stability away from Γ wasn't calculated.", "The remaining notes are on the crystal's structure and ground state.", "The gap in r²SCAN is typically 20 to 30% too narrow, by our tests."], "caution": "Some of these results are doubtful; see the notes after them.", "structure": {"cell": {"a": 5.39, "b": 11.803, "c": 4.522}, "sites": [["K", "4c", 0, 0.1478, 0.25], ["Ga", "4c", 0, 0.4511, 0.25], ["H", "8g", 0.2291, 0.3599, 0.25]], "relaxed_in": "r²SCAN", "starting_structure": "a calculated one from the Materials Cloud three-dimensional crystals database, as copied in the data set Massive Atomic Diversity"}, "values": {"static_permittivity": 8.38, "electronic_permittivity": 5.23, "ionic_permittivity": 3.15, "refractive_index": 2.29, "principal_refractive_indices": [1.822, 1.879, 2.972], "birefringence": 1.15, "reflectance_below_the_gap": 0.153, "electronic_polarisability_Å3_per_formula_unit": 10.0, "static_permittivity_tensor": [[6.85, 0, 0], [0, 7.62, 0], [0, 0, 10.7]], "electronic_permittivity_tensor": [[3.32, 0, 0], [0, 3.53, 0], [0, 0, 8.84]], "born_charges_e": [{"site": "K", "mean": 1.11, "tensor": [[1.23, 0, 0], [0, 1.16, 0], [0, 0, 0.95]]}, {"site": "Ga", "mean": 0.42, "tensor": [[0.36, 0, 0], [0, 0.54, 0], [0, 0, 0.36]]}, {"site": "H", "mean": -0.77, "tensor": [[-0.8, 0.46, 0], [0.31, -0.85, 0], [0, 0, -0.66]]}], "infrared_active_frequencies_cm-1": [87, 99, 102, 309, 600, 793, 1540, 1587], "permittivity_that_each_adds": [0.82, 0.05, 1.07, 0.2, 0.56, 0.2, 0.15, 0.1], "other_optical_frequencies_cm-1": [100, 110, 111, 148, 195, 236, 395, 597, 765, 771, 816, 1583, 1650], "highest_polar_longitudinal_frequency_cm-1": 1653}, "ground_state": {"method": "r²SCAN", "program": "dft", "energy_above_hull_meV_per_atom": 0, "magnetic_order": "none"}, "notes_on_the_results": {"notes": ["The k-mesh may be coarse for the vibrations. It wasn't refined further, since a small error in their forces would change the static permittivity by under 4%.", "The least direct gap is only 1.47 eV in r²SCAN, whose gaps are usually too narrow, so the electronic permittivity and the figures that grow with it may be too large. In our tests r²SCAN's ε∞ was 7% above measurement in GaAs, but 29% in Cu₂O, whose band edge has d states.", "Of the 3.15 that the ions add to the mean permittivity, 1.07 comes from the vibration at 102 cm⁻¹ (kinetic energy 65% K and 34% Ga), 0.82 from that at 87 cm⁻¹ (59% K and 35% Ga) and 0.56 from that at 600 cm⁻¹ (98% H). The polar vibrations' mean frequency, weighted by what each adds and taken over inverse squares, is 120 cm⁻¹.", "The lowest optical vibration's kinetic energy is 59% K and 35% Ga, and the highest one's 99% H.", "The structure's symmetry forbids piezoelectricity."]}, "run_times": {"this_property": ["r²SCAN DFPT Γ-point phonons, permittivity and Born charges with their ground state (8 atoms, 160 k-points, further k-points of its own for the field's response): 39 s on 16 vCPUs (Intel Xeon)."]}}